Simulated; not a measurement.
{"material": "amorphous Dy₀.₆Al₀.₄O₀.₉₁N₀.₃₉ on monolayer MoSe₂", "family": "amorphous insulators on monolayer channels", "design": {"channel": "MoSe2", "host": "Dy", "guest": "Al", "share": 0.4, "nitrogen": 0.3}, "what": "band alignment of amorphous Dy₀.₆Al₀.₄O₀.₉₁N₀.₃₉ and monolayer MoSe₂, as the mean of 16 stacks", "method": "A stack is periodic, with one perfect trigonal prismatic sheet of 12 formula units between the two faces of a film of the insulator. The film was melted and quenched alone by the learned potential PET-MAD, with every mass set to 25 u, and four hydrogens on each face, which extra anions balance (two H₂O in an oxide). Restraints kept it within 21 Å, the anions apart, and each hydrogen on an anion near its face. That potential, with D3's dispersion, laid the sheet on the film and set the stack's height. Then r²SCAN+rVV10 relaxed its atoms for up to about eight steps at Γ, and r²SCAN at one other k-point lined up the sheet and the film's middle by the potentials at their atoms. The insulator's edges are medians over 6 cells of the glass alone, which PET-MAD quenched and r²SCAN relaxed. They are from PBE0 with 1/ε∞ of exact exchange, in one snapshot of PET-MAD's zero-point and 300 K vibrations. The sheet is cut from the 2H crystal, as r²SCAN+rVV10 relaxes that. Its edges are the free sheet's in HSE06, each moved as spin–orbit coupling moves r²SCAN's. The code is our DFT code, but for the crystal, the spin–orbit shifts and the glass's ε∞, which are VASP's. The optical permittivity is from r²SCAN in VASP.", "check_against_measurements": {"summary": "This method failed its check, against 20 barriers for holes by photoemission on MoS₂ and WS₂ of one or more layers. A change of insulator was 1.31 eV off (root mean square), where 0.5 was allowed and predicting no change gives 1.28. The values were 1.0 eV off, and the worst, one each of TiO₂ and ZnO, 2.5 eV. Three changes of channel on silica were 0.95 eV off, against 0.57. Six conduction edges by internal photoemission were from 0.4 eV too low to 1.4 eV too high. These figures are from before hydrogen was tethered to the anions in the melt. The channel's gap, which the barrier for electrons subtracts, is unchecked, as are the density, the permittivity and the bonds.", "properties": {}}, "known_limit": "Where our DFT code holds a lanthanide's 4f shell in the core, it uses pslibrary's PAW files with an added f projector. That projector was set by agreement with VASP, so a repeat in VASP isn't wholly independent.", "caveats": ["The barriers rest on the dipoles of the film's faces, which the potential and the assumed amount of hydrogen set, and the standard errors leave that out. The potential feels no long-range field, and nothing keeps a film unpolarised. So a stack's barriers are for the film's middle, between faces whose own can differ by 2 eV. An insulator that is grown on a sheet may meet it quite differently, and its screening of the sheet's gap isn't included.", "A stack has a gap if r²SCAN gives it over 0.3 eV at its one k-point. The others are averaged in, and the mean is unsound if they are the majority.", "The learned potential treated Dy as Y. DFT has Dy with its 4f shell in the core, so the edges leave out any 4f levels.", "By our own rule, a cell is partly crystallised if its cations' strongest Bragg peak is over half a perfect crystal's. Glassy ones have 0.15 to 0.4 of it, and some lie between.", "The hybrid's gaps of these glasses can miss those of real films by about 2 eV either way. Silica's is 9.9 eV against a measured 8.9 (Afanas'ev and Stesmans, 2000).", "The quick quench leaves defects in some films, such as molecules of water, or silicon with under four anions."], "percent_of_stacks_with_a_gap": 68.75, "channel_gap_ev": 1.799, "values": {"electron_barrier_ev": 2.353, "hole_barrier_ev": -0.049, "insulator_gap_ev": 4.103, "density_g_cm3": 6.64, "optical_permittivity": 4.126}, "standard_errors_of_sampling": {"electron_barrier_ev": 0.098, "hole_barrier_ev": 0.089, "insulator_gap_ev": 0.046, "density_g_cm3": 0.034, "optical_permittivity": 0.025}, "standard_deviation_between_stacks_ev": 0.337, "with_the_glass_edges_from": {"r2scan": {"electron_barrier_ev": 2.03, "hole_barrier_ev": -0.886}, "hse06": {"electron_barrier_ev": 2.272, "hole_barrier_ev": -0.347}, "dielectric_dependent_pbe0_at_rest": {"electron_barrier_ev": 2.579, "hole_barrier_ev": 0.004}}, "partly_crystallised_but_counted_with_the_rest": {"stacks": "0 of 16", "cells_of_the_glass": "0 of 6"}, "estimate_for_four_sheets": {"how": "No such stack was calculated. Four free sheets' edges are placed by the potentials at their outermost sheet's atoms, in the monolayer's line-up. They are from a 6×6 k-mesh, which can widen the gap by about 0.1 eV.", "electron_barrier_ev": 2.392, "hole_barrier_ev": 0.172, "channel_gap_ev": 1.539}, "definitions": "The barrier for holes is the channel's valence edge less the insulator's, and that for electrons is the insulator's conduction edge less the channel's. By our own rule, the glass's valence edge passes over one filled level for every 20 anions, which in oxides usually puts it 0.2 to 0.7 eV under the highest, and with nitrogen can put it further. Its conduction edge passes over up to as many empty levels that are spread over fewer than ten atoms.", "run_times": ["r²SCAN and HSE06 on the channel in our DFT code, 2 runs (3 to 12 atoms): 10 to 58 s each on 16 vCPUs (AMD EPYC).", "melt, quench and vibrations of the glass with PET-MAD, 6 runs (108 atoms): 2,510 to 3,052 s each on 4 vCPUs (AMD EPYC).", "r²SCAN relaxation of the glass in our DFT code, 6 runs (108 atoms): 122 to 283 s each on 16 vCPUs (AMD EPYC).", "levels of the glass in our DFT code, once with HSE06 and twice with dielectric-dependent PBE0, 6 runs (108 atoms): 215 to 711 s each on 16 vCPUs (AMD EPYC, Intel Xeon).", "melt and quench of the film with PET-MAD, 16 runs (143 atoms): 2,087 to 2,747 s each on 4 vCPUs (AMD EPYC).", "relaxation of the sheet on the film with PET-MAD and D3, 16 runs (179 atoms): 453 to 645 s each on 4 vCPUs (AMD EPYC).", "r²SCAN+rVV10 relaxation of the stack in our DFT code, 16 runs (179 atoms): 103 to 230 s each on 16 vCPUs (AMD EPYC, Intel Xeon)."]}